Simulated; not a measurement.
{"material": "amorphous SiO₂/largely crystalline HfO₂ with an oxide layer of 75% Rb and 25% Ge", "family": "dipole layers between amorphous silica and largely crystalline hafnia", "design": {"dopant": "Rb", "codopant": "Ge", "share": 25}, "added_cations_1e14_per_cm2": {"Ge": 1.81, "Rb": 5.44}, "method": "Learned potentials made this structure. NEP89 quenched the two films, and PET-MAD relaxed them, and then, with every mass set to 25 u, melted the middle of the stack at 5000 K, held it at 3200 K for 4.5 ps, cooled it to 1400 K in 9 ps and then to 100 K, and relaxed it. r²SCAN at 500 eV (PAW, Γ point, dipole correction) then relaxed it for up to 12 steps, towards 0.12 eV/Å. Atoms tagged 0 stayed where the potentials put them, and those tagged 2 moved as one body. The undoped stacks' and crystalline oxides' values were calculated beforehand in the DFT code, with the same PAW files. A threshold shift is the vacuum step of a blank, which is the same stack with a layer of HfO₂, less this stack's.", "check_against_measurements": "This method missed its check: for six elements, differences between mean shifts were 0.32 V off, where 0.25 was allowed and predicting no change gives 0.44. That supports a large change's direction, and not its size. The other quantities are unchecked. No measured shift was compared for Ge. No measured shift was compared for Rb.", "limits": "There is no silicon channel, gate metal or fixed charge, and the layer was put at the interface by hand. The potentials have no explicit long-range electrostatics. PET-MAD's energies favour large dipoles more than r²SCAN's do, so it probably exaggerates differences between layers. The slab's free faces can set its gap. The melt's height is fixed by an assumed volume for each oxide, which the added thickness mostly repeats.", "note": "This is one small glass. Its step scatters from glass to glass by 0.6 to 1.2 V, depending on the layer, so only the mean of many is a prediction. A state's shares are as the DFT code divides it among the atoms, and another division would give other shares.", "zero_of_the_shifts": "The blank only adds HfO₂ to HfO₂, which should shift nothing, yet its vacuum step lies 0.26 ± 0.05 V from that of the stack with no layer, for an unknown cause. So the zero of these shifts is unsure by about that much, and those from the blank were mostly more negative than the measured ones.", "threshold_shift_of_all_cells_V": {"mean": -1.638, "standard_error": 0.102, "cells": 123, "mean_from_the_stack_with_no_layer": -1.373}, "r2SCAN": {"vacuum_step_hafnia_less_silica_eV": 0.587, "slab_gap_eV": 3.163, "highest_filled_state_shares": {"Si": 0.0, "O": 0.94, "Hf": 0.06, "Rb": 0.0, "Ge": 0.0}, "lowest_empty_state_shares": {"Si": 0.21, "O": 0.68, "Hf": 0.01, "Rb": 0.09, "Ge": 0.01}, "threshold_shift_V": -1.747, "largest_force_left_eV_per_angstrom": 0.059, "dopants": {"Ge": {"effective_coordination_number": 3.93, "oxygen_bond_angstrom": 1.757, "share_of_its_oxygens_on_Si": 0.0, "share_of_its_oxygens_on_Hf": 0.75}, "Rb": {"effective_coordination_number": 5.3, "oxygen_bond_angstrom": 2.9, "share_of_its_oxygens_on_Si": 0.38, "share_of_its_oxygens_on_Hf": 0.58}}, "Si_O_Si_bridges": 48, "oxygens_on_one_Si": 1, "O_O_bonds": 0}, "structure_from_the_learned_potentials": {"cell_angstrom": [10.5, 10.5, 30.0], "elements": "Si Si O O Si O Si O Si Si O O O O O O Si O O Si O O Si O O O O O Si O O O O Si O O Si Si O O Si O Si Si O O Si Si O O O O O O Si O O O O O O O Si O O Si O Si Si O O Si O O O O O O Hf O Hf O O O Hf O O O O O O O Hf O O Hf O O O Hf O Hf Hf Hf Hf O Hf O Hf Hf O Hf O O O O O Hf O O Hf Hf O O Hf Hf O O O O O O O O O Hf Hf O O O Hf O Hf Hf Rb O O Rb Rb Rb O Rb O Ge O Rb Ge O O", "tags": "010100001110000111011110010011111110011000011100010101100011100111101110222111122111211111221222111121221221211221212112212121111211122211211112111111111111111", "positions_angstrom": [[4.026, 0.804, 6.316], [8.486, 4.155, 13.341], [7.85, 9.579, 5.47], [7.749, 6.598, 10.219], [6.425, 9.243, 6.228], [7.815, 1.216, 8.684], [9.622, 6.257, 6.145], [5.628, 2.714, 8.963], [4.85, 7.75, 11.107], [2.729, 2.442, 10.782], [1.327, 5.535, 11.901], [0.784, 2.546, 5.625], [5.471, 4.987, 5.676], [0.204, 5.222, 5.445], [9.85, 6.064, 7.764], [5.445, 7.677, 9.596], [6.614, 1.666, 9.648], [1.872, 9.935, 9.711], [6.724, 6.075, 7.737], [6.446, 6.419, 9.273], [10.44, 4.398, 9.95], [3.715, 3.692, 10.463], [0.49, 4.199, 11.469], [9.876, 7.841, 5.798], [8.093, 5.905, 5.636], [4.428, 9.235, 11.615], [2.8, 4.302, 5.564], [1.184, 4.244, 7.638], [7.601, 6.859, 11.828], [5.56, 0.483, 10.051], [1.571, 6.288, 9.397], [2.164, 2.019, 9.36], [7.607, 2.757, 13.392], [4.746, 4.009, 9.232], [5.68, 5.128, 9.897], [3.598, 0.368, 7.849], [8.024, 10.09, 8.593], [2.037, 6.637, 10.93], [6.014, 7.226, 12.13], [4.524, 2.376, 6.16], [1.084, 0.961, 5.928], [5.212, 10.276, 5.844], [9.383, 9.387, 6.04], [9.001, 9.47, 11.426], [9.827, 3.848, 12.495], [3.462, 1.216, 11.551], [1.238, 4.073, 6.026], [2.177, 0.593, 8.638], [4.113, 4.438, 7.817], [5.744, 0.928, 12.642], [6.049, 7.687, 5.829], [3.654, 6.637, 11.185], [2.629, 0.649, 5.448], [7.943, 9.718, 10.163], [7.307, 1.458, 12.432], [6.734, 9.429, 7.83], [9.28, 9.691, 7.645], [1.032, 0.646, 7.516], [7.269, 2.252, 10.996], [1.542, 2.976, 11.714], [9.997, 8.512, 10.219], [10.432, 10.447, 5.347], [4.257, 4.004, 6.259], [8.247, 0.172, 12.474], [7.759, 5.43, 12.602], [0.827, 9.217, 10.732], [0.034, 10.179, 11.792], [0.467, 5.274, 8.658], [4.821, 0.299, 11.457], [8.527, 8.089, 12.302], [1.708, 8.1, 11.51], [6.55, 6.152, 6.143], [5.496, 9.792, 23.841], [7.962, 8.373, 22.499], [2.947, 9.916, 23.955], [9.564, 1.189, 18.239], [5.68, 5.161, 15.571], [0.211, 1.149, 21.908], [2.908, 3.074, 18.469], [10.47, 9.943, 23.998], [9.798, 1.369, 23.645], [9.18, 4.217, 17.838], [0.188, 8.204, 21.905], [4.206, 6.566, 19.866], [9.565, 4.706, 23.512], [3.074, 6.321, 16.304], [3.993, 10.346, 19.482], [1.527, 4.667, 18.234], [3.178, 3.446, 16.046], [0.237, 4.79, 21.842], [3.058, 6.573, 23.882], [7.986, 4.521, 22.328], [5.379, 1.363, 19.818], [0.562, 3.032, 23.791], [8.431, 6.399, 23.972], [6.718, 9.977, 22.272], [8.276, 6.813, 16.716], [6.811, 0.971, 18.279], [5.437, 4.918, 21.893], [2.74, 6.502, 18.45], [5.526, 1.317, 22.036], [5.058, 8.551, 19.688], [4.201, 8.255, 23.393], [1.891, 3.028, 22.266], [8.17, 2.61, 18.594], [2.714, 8.282, 21.979], [1.603, 9.979, 22.348], [6.737, 5.287, 18.275], [4.253, 1.069, 23.646], [0.338, 1.35, 19.723], [1.462, 6.439, 20.158], [9.623, 8.048, 23.55], [0.371, 6.458, 23.854], [5.337, 8.35, 21.758], [2.792, 4.82, 22.038], [6.668, 3.051, 19.897], [5.779, 1.759, 24.653], [5.474, 4.87, 19.83], [1.116, 9.942, 20.121], [8.649, 2.978, 24.354], [6.927, 6.347, 22.455], [0.031, 4.66, 19.653], [8.037, 0.889, 22.924], [9.5, 2.94, 20.12], [4.321, 4.956, 23.547], [7.792, 7.112, 18.676], [9.455, 6.33, 19.718], [3.704, 8.272, 18.133], [4.156, 4.796, 18.109], [3.477, 3.033, 23.716], [8.968, 8.757, 19.016], [6.792, 6.574, 20.438], [4.124, 3.103, 20.071], [5.55, 6.785, 23.829], [2.731, 1.164, 22.124], [1.684, 6.483, 22.284], [7.617, 4.966, 16.466], [6.44, 10.13, 20.349], [6.009, 4.312, 24.333], [4.54, 1.931, 17.825], [2.402, 9.811, 18.033], [1.515, 2.999, 20.189], [0.094, 8.087, 19.765], [6.838, 2.826, 23.414], [3.314, 1.13, 14.517], [1.788, 1.365, 18.243], [7.138, 2.909, 16.693], [5.049, 8.327, 15.68], [4.977, 4.561, 12.883], [8.389, 9.795, 16.532], [5.824, 0.505, 15.528], [0.35, 2.893, 15.959], [2.344, 9.877, 16.169], [4.094, 4.898, 16.287], [6.324, 8.34, 18.231], [0.818, 7.576, 15.226], [5.958, 1.562, 16.821], [8.823, 4.569, 14.831], [1.198, 8.054, 18.091]]}, "structure_after_r2SCAN": {"cell_angstrom": [10.5, 10.5, 30.0], "elements": "Si Si O O Si O Si O Si Si O O O O O O Si O O Si O O Si O O O O O Si O O O O Si O O Si Si O O Si O Si Si O O Si Si O O O O O O Si O O O O O O O Si O O Si O Si Si O O Si O O O O O O Hf O Hf O O O Hf O O O O O O O Hf O O Hf O O O Hf O Hf Hf Hf Hf O Hf O Hf Hf O Hf O O O O O Hf O O Hf Hf O O Hf Hf O O O O O O O O O Hf Hf O O O Hf O Hf Hf Rb O O Rb Rb Rb O Rb O Ge O Rb Ge O O", "tags": "010100001110000111011110010011111110011000011100010101100011100111101110222111122111211111221222111121221221211221212112212121111211122211211112111111111111111", "positions_angstrom": [[4.026, 0.804, 6.316], [8.491, 4.182, 13.405], [7.85, 9.579, 5.47], [7.746, 6.583, 10.233], [6.425, 9.243, 6.228], [7.815, 1.216, 8.684], [9.622, 6.257, 6.145], [5.628, 2.714, 8.963], [4.854, 7.758, 11.106], [2.726, 2.442, 10.798], [1.344, 5.525, 11.874], [0.784, 2.546, 5.625], [5.471, 4.987, 5.676], [0.204, 5.222, 5.445], [9.85, 6.064, 7.764], [5.45, 7.68, 9.592], [6.614, 1.669, 9.66], [1.863, 9.927, 9.693], [6.724, 6.075, 7.737], [6.448, 6.416, 9.281], [10.421, 4.41, 9.946], [3.713, 3.692, 10.477], [0.47, 4.207, 11.472], [9.876, 7.841, 5.798], [8.093, 5.905, 5.636], [4.423, 9.243, 11.61], [2.8, 4.302, 5.564], [1.184, 4.244, 7.638], [7.597, 6.859, 11.844], [5.558, 0.494, 10.073], [1.58, 6.285, 9.375], [2.19, 2.013, 9.361], [7.619, 2.776, 13.402], [4.741, 4.005, 9.244], [5.674, 5.128, 9.891], [3.598, 0.368, 7.849], [8.024, 10.09, 8.593], [2.046, 6.63, 10.914], [6.01, 7.229, 12.125], [4.524, 2.376, 6.16], [1.084, 0.961, 5.928], [5.212, 10.276, 5.844], [9.383, 9.387, 6.04], [8.994, 9.478, 11.427], [9.828, 3.906, 12.533], [3.462, 1.227, 11.576], [1.238, 4.073, 6.026], [2.177, 0.593, 8.638], [4.113, 4.438, 7.817], [5.753, 0.929, 12.665], [6.049, 7.687, 5.829], [3.657, 6.648, 11.172], [2.629, 0.649, 5.448], [7.941, 9.719, 10.157], [7.31, 1.477, 12.449], [6.734, 9.429, 7.83], [9.28, 9.691, 7.645], [1.032, 0.646, 7.516], [7.266, 2.26, 11.004], [1.501, 2.962, 11.683], [9.984, 8.512, 10.193], [10.432, 10.447, 5.347], [4.257, 4.004, 6.259], [8.253, 0.192, 12.455], [7.759, 5.453, 12.648], [0.814, 9.208, 10.712], [0.029, 10.175, 11.769], [0.467, 5.274, 8.658], [4.822, 0.31, 11.484], [8.52, 8.101, 12.294], [1.697, 8.091, 11.478], [6.55, 6.152, 6.143], [5.519, 9.835, 24.029], [7.984, 8.416, 22.686], [2.969, 9.959, 24.142], [9.586, 1.242, 18.419], [5.701, 5.208, 15.725], [0.232, 1.206, 22.087], [2.938, 3.116, 18.67], [10.492, 9.987, 24.185], [9.82, 1.412, 23.832], [9.218, 4.253, 17.961], [0.206, 8.239, 22.086], [4.244, 6.592, 20.039], [9.587, 4.75, 23.699], [3.106, 6.375, 16.487], [4.03, 10.398, 19.667], [1.57, 4.71, 18.408], [3.212, 3.5, 16.161], [0.26, 4.838, 22.018], [3.08, 6.616, 24.07], [8.008, 4.564, 22.515], [5.419, 1.402, 20.01], [0.584, 3.075, 23.978], [8.453, 6.442, 24.16], [6.74, 10.02, 22.459], [8.32, 6.846, 16.87], [6.84, 1.024, 18.445], [5.466, 4.956, 22.072], [2.784, 6.554, 18.644], [5.548, 1.36, 22.223], [5.106, 8.59, 19.875], [4.223, 8.299, 23.58], [1.913, 3.071, 22.453], [8.202, 2.673, 18.763], [2.736, 8.326, 22.166], [1.625, 10.022, 22.536], [6.787, 5.301, 18.43], [4.275, 1.112, 23.833], [0.362, 1.4, 19.902], [1.495, 6.482, 20.338], [9.646, 8.091, 23.737], [0.393, 6.502, 24.041], [5.366, 8.387, 21.946], [2.814, 4.864, 22.225], [6.701, 3.09, 20.076], [5.801, 1.803, 24.841], [5.521, 4.902, 20.009], [1.136, 9.989, 20.293], [8.671, 3.022, 24.541], [6.949, 6.391, 22.642], [0.081, 4.705, 19.839], [8.059, 0.932, 23.111], [9.526, 2.998, 20.286], [4.343, 5.0, 23.734], [7.837, 7.136, 18.852], [9.498, 6.364, 19.871], [3.744, 8.322, 18.33], [4.198, 4.826, 18.272], [3.5, 3.076, 23.903], [9.003, 8.788, 19.195], [6.828, 6.612, 20.604], [4.152, 3.146, 20.255], [5.572, 6.828, 24.016], [2.753, 1.208, 22.311], [1.707, 6.526, 22.472], [7.647, 5.008, 16.616], [6.472, 10.173, 20.526], [6.032, 4.355, 24.52], [4.557, 1.977, 17.99], [2.436, 9.861, 18.243], [1.542, 3.051, 20.369], [0.124, 8.128, 19.954], [6.861, 2.869, 23.601], [3.368, 1.156, 14.693], [1.814, 1.415, 18.433], [7.168, 2.951, 16.835], [5.081, 8.381, 15.912], [4.974, 4.561, 13.049], [8.387, 9.859, 16.768], [5.849, 0.595, 15.67], [0.397, 2.931, 16.146], [2.37, 9.933, 16.373], [4.117, 4.946, 16.458], [6.365, 8.366, 18.409], [0.742, 7.575, 15.607], [5.979, 1.623, 16.994], [8.796, 4.578, 14.903], [1.244, 8.1, 18.288]]}, "run_times": ["melt and quench of 2 cells with the learned potential PET-MAD, 64 runs (159 atoms): 2,054 to 6,371 s each on 4 vCPUs (AMD EPYC, Intel Xeon).", "r²SCAN relaxation, 125 runs (159 atoms): 105 to 773 s each on 16 vCPUs (AMD EPYC, Intel Xeon).", "HSE06 single point, 4 runs (159 atoms): 440 to 1,208 s each on 16 vCPUs (AMD EPYC, Intel Xeon)."]}